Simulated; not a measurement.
{"material": "amorphous ZrSiO₄", "defect": "B in place of Si", "method": "These results are calculated by density functional theory, in the hybrid HSE06 unless a key names another functional. The film is modelled by 6 periodic cells, with no surface, which were chosen from 8 for a low energy, a wide gap and few dangling bonds. First the learned potential PET-MAD-S 1.6 quenched them from the melt at about 70 K/ps, with springs to keep hot anions from pairing. r²SCAN then aged each by keeping whichever of over 100 local disturbances lowered it, and r²SCAN+rVV10 relaxed it to zero stress. Plain r²SCAN then relaxed its atoms once more. Each site is a random Si atom of a cell. The film only relaxes about the defect, and isn't melted or annealed with it, so an impurity that was there during growth may be bonded otherwise. Our plane-wave PAW DFT code relaxed each charge at fixed volume and spin, first in r²SCAN (500 eV) from distorted starts and from the neighbouring charges' structures, and then in HSE06 (450 eV) from the best of those, at Γ. Spin–orbit coupling and zero-point motion are left out. Charged cells have Kumagai and Oba's correction, and vertical levels that of Gake et al., both in our own code, with the film's dielectric constants from perturbation theory in r²SCAN, at Γ in one to three of its cells.", "known_error": "In our tests, mostly on vacancies, H and main-group guests in oxides and nitrides, a site's thermodynamic level in HSE06 moved by 0.05 eV in VASP at the same structures (root mean square), by 0.2 in a cell four times as large, and by 0.2 with 60% more starts, which moved a mean of six sites by 0.1. Most hardly moved, and a few by 1 eV or more. Those starts moved HSE06's vertical levels by 0.4 eV, and formation energies in both HSE06 and r²SCAN by 0.2, apart from two sites in Si₃N₄. Where we compared them, HSE06's gaps of such cells lay from about 1.5 eV under measured ones (SiO₂ and AlN) to about 1 over (Nb₂O₅), so whether a level near an edge is in a real film's gap isn't settled.", "check_against_measurements": "In HSE06, eleven vertical levels in amorphous oxides were 0.9 eV from measured absorption, photoemission and detrapping energies (root mean square), which misses our bar of 0.6, though an absorption also has the attraction that these leave out. The error in a change was 1.2 eV, against 2.1 for predicting none. HSE06's thermodynamic levels in two silicate glasses failed against redox potentials in melts: under 80% of pairs were in order, and changes were worse than predicting none. A melt compensates each charge and these cells don't, and the errors follow the defect's charge, by about 1 eV for each unit.", "definitions": "A level is the Fermi level at which two relaxed charges are equal in energy, whatever barrier lies between them. A vertical level keeps the atoms of its first charge, and has no attraction between electron and hole. Each method's edges are its own highest filled and lowest empty levels of the same cell with nothing added. They can be tail states, and they and the film's own traps can lie on the miscoordinated atoms that a fast quench leaves. U is the level at which a charge gains an electron less that at which it loses one. It is given only at sites where every carrier is on or beside the defect, and the spin on the B changes in both steps with no bond between anions made or broken, so its mean needn't be the difference of the mean levels. A carrier counts as spread if under about half of it lies in a sphere of 15 atoms' volume. So small a cell can't hold a shallow, hydrogen-like state. A state with no unpaired electron is spin-restricted. Each method has its own state of each charge, which is the lowest that it found, except that one with a spread carrier has to be 0.7 eV lower to count, and one with a carrier trapped elsewhere 0.5 eV. Charges that weren't tried can be lower, as the film itself can trap further carriers. A bond is any contact within 0.45 Å of the covalent radii's sum that no third atom bridges at over 80°. Formation energies have the Fermi level at the method's own valence edge, and exchange atoms with α-rhombohedral B and Si. They leave out what the glass itself gained, where undoing the defect shows a gain. If the B held all the change, its formal valence would be the charge plus 4. An atom's spin or share is that in its Voronoi cell.", "charges_tried": ["0", "−1"], "site": "1 of 6", "place_angstrom": [1.71, 8.65, 1.64], "bonds_of_the_Si_that_was_there_in_r2scan": "O at 1.59, O at 1.61, O at 1.61, O at 1.66 Å", "the_host_cells_atoms_by_number_of_bonds_in_r2scan": {"O": {"2": 33, "3": 36, "4": 3}, "Si": {"4": 18}, "Zr": {"5": 2, "6": 8, "7": 8}}, "structure_before_relaxing_made_from_the_r2scan_host": {"lattice_angstrom": [[11.084, 0.265, -0.068], [0.266, 10.973, -0.042], [-0.077, -0.032, 11.637]], "positions_angstrom": {"O1": [9.82, 7.13, 3.69], "O2": [6.81, 10.39, -0.11], "O3": [0.65, 6.3, 7.88], "O4": [3.04, 5.74, 3.39], "O5": [5.1, 5.88, 1.93], "O6": [3.77, 9.4, 2.96], "O7": [9.84, 10.8, 1.28], "O8": [6.15, 8.23, 4.03], "O9": [10.54, 1.87, 10.4], "O10": [9.14, 4.56, 3.2], "O11": [3.61, 0.54, 6.44], "O12": [2.41, 5.33, 5.92], "O13": [9.44, 2.36, 5.81], "O14": [3.63, 9.75, 8.67], "O15": [0.62, 1.64, 1.38], "O16": [1.26, 1.11, 7.42], "O17": [5.19, 9.36, 6.3], "O18": [3.4, 1.99, 8.78], "O19": [8.19, 1.02, 10.53], "O20": [6.31, 7.93, 1.06], "O21": [9.7, 0.48, 8.25], "O22": [0.41, 2.14, 4.1], "O23": [9.75, 4.09, 0.67], "O24": [5.47, 8.5, 10.26], "O25": [9.22, 1.44, 3.34], "O26": [6.6, 11.03, 8.93], "O27": [5.15, 2.72, 3.49], "O28": [2.81, 7.47, 1.52], "O29": [5.91, 5.91, 10.99], "O30": [4.7, 3.52, 0.77], "O31": [2.58, 11.62, 3.25], "O32": [2.23, 10.15, 1.15], "O33": [3.21, 5.61, 11.14], "O34": [-0.2, 10.83, 5.17], "O35": [10.44, 7.26, 10.0], "O36": [5.66, 1.77, 10.92], "O37": [8.77, 8.61, 8.5], "O38": [7.02, 0.33, 2.56], "O39": [8.23, 7.01, 6.43], "O40": [6.8, 1.05, 5.56], "O41": [7.72, 5.67, 1.35], "O42": [0.64, 8.27, 0.5], "O43": [2.64, 7.86, 10.18], "O44": [11.5, 5.07, 9.98], "O45": [0.98, 8.96, 3.02], "O46": [5.12, 11.03, 4.19], "O47": [3.79, 7.74, 5.06], "O48": [10.28, 8.83, 6.35], "O49": [7.5, 3.05, 1.66], "O50": [4.28, 0.6, 1.42], "O51": [0.59, 4.91, 3.74], "O52": [8.47, 2.7, 8.61], "O53": [1.67, 10.47, 10.31], "O54": [1.19, 5.09, 0.95], "O55": [7.66, 9.38, 6.22], "O56": [7.71, 4.5, 6.45], "O57": [4.53, 4.56, 9.02], "O58": [5.95, 7.52, 7.99], "O59": [5.62, 3.04, 6.74], "O60": [8.12, 8.2, 10.94], "O61": [3.11, 2.89, 6.31], "O62": [2.38, 3.17, 2.58], "O63": [5.27, 5.6, 5.72], "O64": [3.52, 6.6, 7.83], "O65": [8.94, 9.84, 3.62], "O66": [9.41, 5.48, 8.22], "O67": [10.05, 5.34, 5.6], "O68": [1.21, 8.91, 8.28], "O69": [1.12, 7.1, 4.92], "O70": [1.86, 9.39, 5.95], "O71": [2.33, 3.05, 11.3], "O72": [10.15, 9.88, 10.37], "Si73": [9.38, 8.56, 10.0], "Si74": [1.81, 5.68, 4.46], "Si75": [3.42, 10.78, 2.12], "Si76": [9.24, 1.53, 9.41], "Si77": [8.89, 5.51, 6.68], "Si78": [2.78, 1.64, 7.34], "Si79": [8.79, 8.51, 6.91], "Si80": [10.12, 5.56, 3.99], "Si81": [6.32, 6.26, 0.89], "Si82": [6.64, 0.58, 10.47], "Si83": [10.74, 6.03, 8.91], "Si84": [10.19, 1.62, 4.61], "Si85": [8.52, 4.29, 1.71], "Si86": [2.29, 9.29, 9.44], "Si87": [1.38, 1.95, 2.82], "Si88": [8.92, 11.12, 2.53], "Si89": [6.65, 8.75, 11.36], "Zr90": [0.4, 3.31, -0.05], "Zr91": [5.95, 7.39, 5.97], "Zr92": [6.93, 10.21, 4.43], "Zr93": [1.34, 6.52, 11.27], "Zr94": [3.6, 9.84, 5.12], "Zr95": [5.77, 2.05, 1.76], "Zr96": [4.45, 6.58, 9.76], "Zr97": [10.69, 8.82, 4.27], "Zr98": [4.88, 1.88, 5.24], "Zr99": [4.35, 7.42, 3.09], "Zr100": [1.96, 7.36, 6.81], "Zr101": [3.2, 4.63, 1.51], "Zr102": [4.08, 3.05, 10.37], "Zr103": [0.37, 10.51, 7.14], "Zr104": [11.0, 0.06, 11.61], "Zr105": [4.13, 4.61, 6.97], "Zr106": [7.69, 2.56, 6.78], "Zr107": [5.52, 9.49, 8.31], "B108": [1.71, 8.65, 1.64]}}, "gap_in_hse06_ev": 5.65, "gap_in_r2scan_ev": 4.43, "levels": [{"charges": "0/−1", "above_valence_edge_in_hse06_ev": 0.78, "below_conduction_edge_in_hse06_ev": 4.87, "above_valence_edge_in_r2scan_ev": 0.17, "notes_on_hse06": ["Here the spin changes on the atoms beside the B, and hardly on the B itself."]}], "vertical_levels": [{"from_charge": "0", "to_charge": "−1", "above_valence_edge_in_hse06_ev": 2.41, "below_conduction_edge_in_hse06_ev": 3.25}], "states_in_hse06": [{"charge": "0", "unpaired_electrons": 1, "carriers": "on or beside the defect", "lowest_of_the_charges_tried_at_fermi_levels": "below 0.78 eV", "formation_energy_in_r2scan_ev": 3.19, "bonds_of_the_added_B": "O at 1.39, O at 1.43, O at 1.49, O at 1.54 Å", "atoms_with_most_spin": [{"atom": "O28", "spin": 0.81, "from_the_added_atom_angstrom": 1.5, "bonds": "B at 1.54, Zr at 2.39, Zr at 2.46 Å"}], "other_minima": [{"uncorrected_energy_over_this_in_hse06_ev": 0.1, "unpaired_electrons": 1}], "unpaired_electrons_tried_in_either_method": [1], "starts": {"HSE06": 4, "r²SCAN": 9}, "largest_force_ev_per_angstrom": 0.023, "relaxed_positions_of_atoms_that_moved_over_0.15_angstrom": {"O4": [2.94, 5.92, 3.25], "O28": [2.64, 7.63, 1.55], "O33": [3.16, 5.74, 11.25], "O45": [0.98, 8.82, 2.87], "Zr104": [11.04, -0.08, 11.67], "B108": [1.57, 8.73, 1.61]}}, {"charge": "−1", "unpaired_electrons": 0, "lowest_of_the_charges_tried_at_fermi_levels": "above 0.78 eV", "formation_energy_in_r2scan_ev": 3.36, "correction_included_in_hse06_ev": 0.21, "bonds_of_the_added_B": "O at 1.42, O at 1.45, O at 1.48, O at 1.51 Å", "unpaired_electrons_tried_in_either_method": [0], "starts": {"HSE06": 1, "r²SCAN": 8}, "largest_force_ev_per_angstrom": 0.021, "relaxed_positions_of_atoms_that_moved_over_0.15_angstrom": {"O28": [2.6, 7.69, 1.57], "O33": [3.21, 5.78, 11.3], "O37": [8.9, 8.54, 8.47], "O42": [0.63, 8.53, 0.66], "O44": [11.34, 4.8, 9.87], "O57": [4.4, 4.53, 9.1], "O66": [9.41, 5.63, 8.19], "Zr93": [1.41, 6.8, 11.57], "Zr99": [4.21, 7.45, 3.01], "Zr104": [11.06, -0.07, 11.71], "B108": [1.63, 8.79, 1.68]}}]}